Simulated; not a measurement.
{"formula": "Sr3Ag2Sc2O5S2", "space_group": "I4/mmm", "property": "electric field gradients and quadrupole couplings", "method": {"name": "r²SCAN", "program": "dft", "known_error": "In our tests on 74 crystals, 83 quadrupole couplings of various elements lay typically 10% from the measured ones, and within 25% four times in five, though small ones can be far off."}, "notes": ["The gradients are for atoms at rest. Vzz is the tensor's principal value of largest size. A coupling is the size of eQVzz/h, for the isotope's tabulated quadrupole moment Q (Stone, IAEA, INDC(NDS)-0833, 2021). A site's number counts its element's sites in the structure's order.", "The remaining notes are on the crystal's structure and ground state.", "r²SCAN puts Cu's and Ag's filled d levels too high, so such a compound's gap is typically 0.8 to 1.5 eV too narrow, and can close."], "values": {"sites": {"Ag": {"Vzz_1e21_V_per_m2": -1.55, "asymmetry": 0.0}, "Sr1": {"Vzz_1e21_V_per_m2": 0.86, "asymmetry": 0.0, "isotope": "87Sr", "quadrupole_coupling_size_MHz": 6.35, "highest_NQR_line_MHz": 1.06}, "Sr2": {"Vzz_1e21_V_per_m2": 2.24, "asymmetry": 0.0, "isotope": "87Sr", "quadrupole_coupling_size_MHz": 16.5, "highest_NQR_line_MHz": 2.75}, "Sc": {"Vzz_1e21_V_per_m2": 6.25, "asymmetry": 0.0, "Vzz_axis": "along c (towards a neighbouring O)", "isotope": "45Sc", "quadrupole_coupling_size_MHz": 33.3, "highest_NQR_line_MHz": 7.13}, "O1": {"Vzz_1e21_V_per_m2": -1.83, "asymmetry": 0.0, "isotope": "17O", "quadrupole_coupling_size_MHz": 1.13, "highest_NQR_line_MHz": 0.34}, "O2": {"Vzz_1e21_V_per_m2": 1.95, "asymmetry": 0.51, "isotope": "17O", "quadrupole_coupling_size_MHz": 1.21, "highest_NQR_line_MHz": 0.346}, "S": {"Vzz_1e21_V_per_m2": 4.26, "asymmetry": 0.0, "isotope": "33S", "quadrupole_coupling_size_MHz": 7.15, "highest_NQR_line_MHz": 3.58}}}, "structure": {"cell": {"a": 4.109, "c": 27.168}, "sites": [["Ag", "4d", 0, 0.5, 0.25], ["Sr", "2a", 0, 0, 0], ["Sr", "4e", 0, 0, 0.1368], ["Sc", "4e", 0, 0, 0.4275], ["O", "2b", 0, 0, 0.5], ["O", "8g", 0, 0.5, 0.0816], ["S", "4e", 0, 0, 0.3136]], "relaxed_in": "r²SCAN", "starting_structure": "a calculated one from the Open Quantum Materials Database"}, "ground_state": {"method": "r²SCAN", "program": "dft", "energy_above_hull_meV_per_atom": 60, "magnetic_order": "none"}, "run_times": {"this_property": ["r²SCAN single point with electric field gradients (14 atoms, 243 k-points): 14 s on 4 vCPUs (AMD EPYC)."]}}